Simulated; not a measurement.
{"formula": "CsAuGa2", "space_group": "Cmcm", "property": "relaxed structure and formation energy", "method": {"name": "r²SCAN", "program": "our DFT code", "known_error": "On alloys and other crystals with few anions or none in our tests, it missed measured formation enthalpies by 0.05 eV per atom and volumes by 1.5% on average. Its competing phases and elements may have used any of our builds. Put on one zero, their energies agreed within 0.13 meV per atom in nine of ten, but about one magnetic run in fifty ended in another state."}, "notes": ["A learned potential took the relaxation's first steps, and DFT finished it. No distortion of lower symmetry was looked for, except any that an order of spins or orbitals brings, so the crystal may be unstable against one.", "The values with spin–orbit coupling rest on a further run, with no atom moved. All the others leave it out. In our tests on six compounds, our DFT code and VASP differed by 0.01 eV per atom on average in the coupling's effect on the formation energy.", "The hull is built from a list of measured and predicted phases of these elements, in the same method. Most of those were relaxed by a learned potential and then loosely by DFT, which in a few left the potential's cell as it was.", "In our tests the cohesive energies of 22 transition metals missed by 0.4 eV per atom on average, and a compound carries its elements' errors in proportion.", "The states at the Fermi level are averaged over about 0.1 eV.", "The formation energy is relative to bcc Cs, fcc Au and α-Ga.", "Our list of phases has no other structure of this formula, so none was compared."], "values": {"formation_energy_eV_per_atom": -0.266, "energy_above_hull_meV_per_atom": 35, "cohesive_energy_eV_per_atom": 2.71, "band_gap_eV": 0.0, "states_at_fermi_level_per_eV_per_atom": 0.48, "unenhanced_sommerfeld_coefficient_mJ_per_K2_per_mol_of_atoms": 1.12, "density_g_per_cm3": 6.7, "volume_Å3_per_atom": 29.06, "magnetic_order": "none", "formation_energy_with_spin_orbit_eV_per_atom": -0.278, "band_gap_with_spin_orbit_eV": 0.0, "states_at_fermi_level_with_spin_orbit_per_eV_per_atom": 0.47, "dimensions_of_bonding": 3, "is_polar": false, "nearest_neighbours_Å": {"Au–Ga": 2.63, "Cs–Au": 3.71}, "neighbours": {"Cs": "3 Au (1 at 3.71 and 2 at 3.94 Å), 10 Ga (4 at 3.93, 2 at 4.05 and 4 at 4.13 Å) and 4 Cs (2 at 3.95 and 2 at 4.34 Å)", "Au": "6 Ga (2 at 2.63 and 4 at 2.64 Å) and 3 Cs (1 at 3.71 and 2 at 3.94 Å)", "Ga": "3 Au (1 at 2.63 and 2 at 2.64 Å), 3 Ga (1 at 2.84 and 2 at 2.85 Å) and 5 Cs (2 at 3.93, 1 at 4.05 and 2 at 4.13 Å)"}, "lowest_mixture_of_other_formulas": [{"formula": "CsGa3", "space_group": "I-4m2", "share_of_atoms": 0.511, "formation_energy_eV_per_atom": -0.226, "structure_is_from": "the Materials Project"}, {"formula": "Cs4Au7Ga2", "space_group": "R-3m", "share_of_atoms": 0.346, "formation_energy_eV_per_atom": -0.406, "structure_is_by_analogy": true}, {"formula": "CsAu4Ga4", "space_group": "I4/m", "share_of_atoms": 0.144, "formation_energy_eV_per_atom": -0.319, "structure_is_from": "Alexandria"}], "energy_above_that_mixture_meV_per_atom": 35}, "structure": {"cell": {"a": 4.34, "b": 14.012, "c": 7.647}, "sites": [["Cs", "4c", 0, 0.0352, 0.25], ["Au", "4c", 0, 0.7701, 0.25], ["Ga", "8f", 0, 0.3057, 0.0641]], "relaxed_in": "r²SCAN", "before_relaxation": {"source": "a calculated one from the Alexandria database", "space_group": "Cmcm", "cell": {"a": 4.398, "b": 14.026, "c": 7.837}, "sites": [["Cs", "4c", 0, 0.0363, 0.25], ["Au", "4c", 0, 0.7712, 0.25], ["Ga", "8f", 0, 0.3058, 0.0635]]}}, "notes_on_the_results": {"notes": ["The relaxed crystal is itself among the listed phases, one from Alexandria.", "No moments survive from a start with parallel spins. The first, coarse run had moments, which died in the relaxation."]}, "run_times": {"relaxation_and_ground_state": ["The learned potential PET-MAD, first guess at the structure, which DFT may not use (8 atoms): 12 s on 4 vCPUs (AMD EPYC).", "Our DFT code, r²SCAN single point, 4 runs (8 atoms): from 19 s (144 k-points, light settings) to 25 s (384 k-points) on 4 vCPUs (Intel Xeon), summing to 89 s.", "Our DFT code, r²SCAN relaxation, 2 runs (8 atoms, 162 k-points, spin-polarised, 6 steps): 15 to 23 s each on 16 vCPUs.", "Our DFT code, r²SCAN single point with band energies (8 atoms, 192 k-points, bands at 190 k-points): 8 s on 16 vCPUs (AMD EPYC).", "Our DFT code, r²SCAN single point with density of states (8 atoms, 80 k-points, 640-point k-mesh for the density of states): 39 s on 4 vCPUs (Intel Xeon).", "Our DFT code, r²SCAN+SOC single point with density of states (8 atoms, 80 k-points, 640-point k-mesh for the density of states): 41 s on 16 vCPUs (Intel Xeon).", "Together these used 33 vCPU-minutes."]}}